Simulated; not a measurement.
{"formula": "Na2PaSnSe4", "space_group": "P2/m", "property": "electric field gradients and quadrupole couplings", "method": {"name": "r²SCAN+rVV10", "program": "dft", "known_error": "In our tests on 74 crystals, none a known magnet or with a U, 83 quadrupole couplings lay typically 10% from the measured ones, but small ones can be far off, and in four salts with nearly degenerate d orbitals Fe's Mössbauer splittings were mostly 1.6 to 3 times too large."}, "notes": ["The gradients are for atoms at rest. Vzz is the tensor's principal value of largest size. A coupling is the size of eQVzz/h, for the isotope's tabulated quadrupole moment Q (Stone, IAEA, INDC(NDS)-0833, 2021). A site's number counts its element's sites in the structure's order.", "Spin–orbit coupling is left out, which can move the gradients at and beside Pa and Sn. In our tests it moved some heavy elements' by next to nothing, and Bi's in Bi₂Se₃ by over half.", "The gradients are those of the magnetic state, whose order, uneven filling of the orbitals or slight distortion can give a site a gradient or an asymmetry that the structure's symmetry forbids. Where it makes a site's atoms differ, the largest is given. An NQR line leaves out the hyperfine field of that order, which would split it.", "The remaining notes are on the crystal's structure and ground state.", "Few compounds of Pa have been made, so a missing competing phase is likelier than usual.", "A partly filled 5f shell has several states in r²SCAN, and a calculation can end in one that is up to 0.1 eV per atom above the lowest, with another gap and another ranking of the magnetic orders.", "r²SCAN puts the filled 5f levels of protactinium too high and the empty ones too low, so the real gap may be much wider than r²SCAN's.", "r²SCAN+rVV10 can choose the wrong magnetic order, or give one to a crystal that really has none."], "caution": "Some of these results are doubtful; see the notes after them.", "structure": {"cell": {"a": 7.175, "b": 4.168, "c": 7.461, "beta": 108.97}, "sites": [["Na", "1a", 0, 0, 0], ["Na", "1f", 0, 0.5, 0.5], ["Pa", "1e", 0.5, 0.5, 0], ["Sn", "1g", 0.5, 0, 0.5], ["Se", "2m", 0.2635, 0, 0.7607], ["Se", "2n", 0.2647, 0.5, 0.2382]], "relaxed_in": "r²SCAN+rVV10", "starting_structure": "a calculated one from the Alexandria database"}, "values": {"sites": {"Na1": {"Vzz_1e21_V_per_m2": 0.173, "asymmetry": 0.74, "Vzz_axis": "at 75° to its shortest bond (to Se)", "isotope": "23Na", "quadrupole_coupling_size_MHz": 0.434, "highest_NQR_line_MHz": 0.236}, "Na2": {"Vzz_1e21_V_per_m2": 0.166, "asymmetry": 0.84, "Vzz_axis": "at 79° to its shortest bond (to Se)", "isotope": "23Na", "quadrupole_coupling_size_MHz": 0.418, "highest_NQR_line_MHz": 0.232}, "Pa": {"Vzz_1e21_V_per_m2": null}, "Sn": {"Vzz_1e21_V_per_m2": 1.73, "asymmetry": 0.28}, "Se1": {"Vzz_1e21_V_per_m2": 8.11, "asymmetry": 0.19}, "Se2": {"Vzz_1e21_V_per_m2": -9.03, "asymmetry": 0.24}}}, "ground_state": {"method": "r²SCAN+rVV10", "program": "dft", "energy_above_hull_meV_per_atom": 43, "magnetic_order": "ferromagnetic"}, "notes_on_the_results": {"notes": ["In 10²¹ V/m², Vzz comes out as −11.0 (asymmetry 0.17) at Pa. That isn't given as a value, since the f shell may be partly filled, and this calculation can't be relied on for which of its orbitals are filled.", "Where the asymmetry is near 1, Vzz's sign and axis say little.", "The remaining notes are on the crystal's structure and ground state.", "The ground state's moments on protactinium are the spins alone, without the orbital moments that spin–orbit coupling brings. The real moments on protactinium, and their order, may be quite different, or they may vanish."]}, "run_times": {"this_property": ["r²SCAN+rVV10 single point with electric field gradients, 2 runs (8 atoms, spin-polarised): 4.1 min (936 k-points) and 7.2 min (1,936 k-points) on 16 vCPUs (Intel Xeon)."]}}